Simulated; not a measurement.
{"formula": "ScZrAu2", "space_group": "Pm", "property": "relaxed structure and formation energy", "method": {"name": "r²SCAN", "program": "our DFT code", "known_error": "On alloys and other crystals with few anions or none in our tests, it missed measured formation enthalpies by 0.05 eV per atom and volumes by 1.5% on average. Its competing phases and elements may have used one too. Put on one zero, their energies agreed within 0.13 meV per atom in nine of ten, but about one magnetic run in fifty ended in another state."}, "notes": ["A learned potential took the relaxation's first steps, and DFT finished it. No distortion of lower symmetry was looked for, except any that an order of spins or orbitals brings, so the crystal may be unstable against one.", "The values with spin–orbit coupling rest on a further run, with no atom moved. All the others leave it out. In our tests on six compounds, our DFT code and VASP differed by 0.01 eV per atom on average in the coupling's effect on the formation energy.", "The hull is built from a list of measured and predicted phases of these elements, in the same method. Most of those were relaxed by a learned potential and then loosely by DFT, which in a few left the potential's cell as it was.", "In our tests the cohesive energies of 22 transition metals missed by 0.4 eV per atom on average, and a compound carries its elements' errors in proportion.", "The states at the Fermi level are averaged over about 0.1 eV.", "A label such as Au1 counts that element's sites, in the structure's order.", "The formation energy is relative to hcp Sc (ferromagnetic in r²SCAN, unlike the real metal; the moments lower that metal by about 40 meV per Sc atom), ω-Zr (lower in r²SCAN than its usual form) and fcc Au."], "structure": {"cell": {"a": 3.465, "b": 4.432, "c": 5.472, "beta": 106.01}, "sites": [["Sc", "1a", 0, 0, 0], ["Zr", "1b", 0.2691, 0.5, 0.5713], ["Au", "1a", 0.7173, 0, 0.4618], ["Au", "1b", 0.5456, 0.5, 0.1057]], "relaxed_in": "r²SCAN", "before_relaxation": {"source": "a calculated one, made by putting other elements into a structure from the Materials Project or the Crystallography Open Database and relaxing it with the learned potential PET-OMat", "space_group": "Pm", "cell": {"a": 3.445, "b": 4.488, "c": 5.513, "beta": 106.17}, "sites": [["Sc", "1a", 0, 0, 0], ["Zr", "1b", 0.2676, 0.5, 0.5741], ["Au", "1a", 0.716, 0, 0.4599], ["Au", "1b", 0.5484, 0.5, 0.1069]]}}, "values": {"formation_energy_eV_per_atom": -0.718, "energy_above_hull_meV_per_atom": 12, "cohesive_energy_eV_per_atom": 4.86, "band_gap_eV": 0.0, "states_at_fermi_level_per_eV_per_atom": 0.64, "unenhanced_sommerfeld_coefficient_mJ_per_K2_per_mol_of_atoms": 1.5, "density_g_per_cm3": 10.9, "volume_Å3_per_atom": 20.2, "magnetic_order": "none", "formation_energy_with_spin_orbit_eV_per_atom": -0.768, "band_gap_with_spin_orbit_eV": 0.0, "states_at_fermi_level_with_spin_orbit_per_eV_per_atom": 0.62, "dimensions_of_bonding": 3, "is_polar": true, "nearest_neighbours_Å": {"Zr–Au": 2.82, "Sc–Au": 2.84}, "neighbours": {"Sc": "7 Au at 2.84 to 3.02 Å, 2 Sc at 3.47 Å and 6 Zr (2 at 3.53, 2 at 3.68 and 2 at 3.73 Å)", "Zr": "7 Au at 2.82 to 3.04 Å, 2 Zr at 3.47 Å and 6 Sc (2 at 3.53, 2 at 3.68 and 2 at 3.73 Å)", "Au1": "3 Sc (1 at 2.84, 1 at 2.95 and 1 at 3.02 Å), 4 Zr (2 at 2.86 and 2 at 2.88 Å) and 2 Au at 2.90 Å", "Au2": "3 Zr (1 at 2.82, 1 at 2.96 and 1 at 3.04 Å), 4 Sc at 2.87 Å and 2 Au at 2.90 Å"}, "lowest_mixture_of_other_formulas": [{"formula": "Sc3ZrAu4", "space_group": "Cm", "share_of_atoms": 0.667, "formation_energy_eV_per_atom": -0.795, "structure_is_from": "our own calculations"}, {"formula": "ZrAu", "space_group": "P4/nmm", "share_of_atoms": 0.333, "formation_energy_eV_per_atom": -0.599, "structure_is_by_analogy": true}], "energy_above_that_mixture_meV_per_atom": 12}, "notes_on_the_results": {"notes": ["Another structure of this formula, one built by analogy with a form of ScZrSi₂, in space group Amm2, is level with the crystal, and has nearly the same volume.", "No lower state came from starting with parallel or opposed spins."]}, "run_times": {"relaxation_and_ground_state": ["Our DFT code, r²SCAN single point, 12 runs: from 9 s (4 atoms, 432 k-points, light settings) to 46 s (8 atoms, 216 k-points, spin-polarised, light settings) on 4 vCPUs (AMD EPYC), summing to 4.6 min.", "Our DFT code, r²SCAN relaxation, 2 runs (4 atoms): 17 s (480 k-points, 15 steps) and 59 s (2,520 k-points, 8 steps) on 16 vCPUs (AMD EPYC).", "Our DFT code, r²SCAN single point with band energies (4 atoms, 528 k-points, bands at 723 k-points): 15 s on 16 vCPUs (AMD EPYC).", "Our DFT code, r²SCAN single point with density of states (4 atoms, 1,764 k-points): 15 s on 16 vCPUs (AMD EPYC).", "Our DFT code, r²SCAN+SOC single point with density of states (4 atoms, 1,764 k-points): 53 s on 16 vCPUs (AMD EPYC).", "Together these used 61 vCPU-minutes."]}}